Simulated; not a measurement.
{"formula": "MgB4", "space_group": "Pnma", "property": "surface energy and band edges", "of": {"face": "(0 0 1)", "termination": "2 B, with MgB2 at 0.62 Å beneath it as cut"}, "method": {"name": "r²SCAN on a slab, with HSE06 for the band edges that are marked so", "program": "dft", "known_error": "In our tests on ten faces, ionisation energies were on average 0.4 eV off in HSE06 and 0.8 in r²SCAN, and up to 1.1 and 1.7 too low (MgO), and seven faces' affinities 0.3 and 0.4 eV off on average, and up to 0.9 and 1.2; the surface energy is untested."}, "notes": ["The band edges given are the crystal's own.", "Broken B–B bonds may be left dangling, and a face that rebonds can have a far lower energy and other band edges.", "The surface stress is rough: in our test on one face of a metal, it went from 0.8 to 1.9 N/m with the mesh and the thickness.", "The cut breaks 25.0 B–B (1.80 to 1.82 Å) and 25.0 Mg–B (2.36 to 2.68 Å) bonds per nm², for the two new faces together.", "The slab is bare and stoichiometric. A learned potential (PET-OMat) chose its cut and starting positions, from which r²SCAN relaxed it, with its middle held. A reconstruction may have been missed."], "caution": "Some of these results are doubtful; see the notes after them.", "values": {"surface_energy_J_per_m2": 2.46, "ionisation_energy_eV": 4.18, "electron_affinity_eV": 3.73, "ionisation_energy_hse06_eV": 4.29, "electron_affinity_hse06_eV": 3.62, "work_function_eV": 4.54, "gap_at_face_eV": 0.0, "tensile_surface_stress_averaged_over_directions_N_per_m": 0.8, "outer_atoms_move_out_from_slab_middle_A": {"B": -0.24}}, "structure": {"cell": {"a": 5.483, "b": 4.38, "c": 7.398}, "sites": [["Mg", "4c", 0.043, 0.25, 0.1386], ["B", "4c", 0.0521, 0.25, 0.6478], ["B", "4c", 0.2214, 0.25, 0.8477], ["B", "8d", 0.1328, 0.0581, 0.4372]], "relaxed_in": "r²SCAN", "starting_structure": "a measured one from the Crystallography Open Database", "slab": {"atoms": 60, "thickness_A": 22.2, "surface_cell": {"a": 4.38, "b": 5.48, "gamma": 90.0}}}, "ground_state": {"method": "r²SCAN", "program": "dft", "energy_above_hull_meV_per_atom": 0, "magnetic_order": "none"}, "notes_on_the_results": {"notes": ["The face has states of its own at the Fermi level. Moments or a larger reconstruction could open a gap and lower the energy.", "In the slab's middle the Fermi level lies 0.4 eV under the crystal's gap. In a thick crystal, charge would pass between the face and the inside and bend the bands, so the ionisation energy and the affinity may be too low by about as much.", "HSE06 was run on a mesh that is coarse for a slab with no gap, so its band edges are less sure.", "The remaining notes are on the crystal's structure and ground state.", "In r²SCAN, a gap as narrow as this crystal's is often half the real one, or less."]}, "run_times": {"this_property": ["The learned potential PET-OMat, first guess at the structure, which DFT may not use (20 atoms): 8 s on 4 vCPUs (Intel Xeon).", "The learned potential PET-OMat, screening and relaxations of candidate slabs, 4 runs (at most 128 atoms): from 91 s (1 face) to 8.1 min (13 faces) on 16 vCPUs, summing to 15 min.", "r²SCAN relaxation in a fixed cell, 11 runs (cell with vacuum): from 24 s (40 atoms, 63 k-points, 3 steps) to 3.9 min (100 atoms, 36 k-points, 4 steps) on 16 vCPUs, summing to 18 min.", "r²SCAN single point, 15 runs: from 4 s (40 atoms, 15 k-points, cell with vacuum) to 79 s (100 atoms, 78 k-points, cell with vacuum) on 16 vCPUs, summing to 6.8 min.", "r²SCAN single point (20 atoms, 224 k-points): 9 s on 4 vCPUs (AMD EPYC).", "HSE06 single point with band energies (20 atoms, 108 k-points, bands at 3 k-points): 46 s on 16 vCPUs (AMD EPYC).", "r²SCAN single point with band energies, 2 runs (20 atoms, bands at 1 k-point): 15 s (108 k-points) and 16 s (96 k-points) on 4 vCPUs (Intel Xeon).", "r²SCAN single point with band energies (100 atoms, 28 k-points, bands at 21 k-points, cell with vacuum): 85 s on 16 vCPUs (AMD EPYC).", "HSE06 single point, 4 runs (cell with vacuum): from 2.0 min (40 atoms, 15 k-points) to 9.2 min (60 atoms, 15 k-points) on 16 vCPUs (AMD EPYC), summing to 22 min.", "Together these used 17 vCPU-hours.", "These runs were for 4 cuts of its faces together."]}}